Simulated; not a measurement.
{"formula": "Mn2FeGe", "space_group": "P4/mmm", "property": "magnetocrystalline anisotropy and orbital moments", "method": {"name": "r²SCAN with spin–orbit coupling, in the projected form, by second variation, summed by tetrahedra", "program": "dft", "known_error": "On 20 ferromagnetic metals in our tests, given their measured structures and orders, it had the measured easy direction for 16 and the anisotropy constant within a factor of two for 10, but another order can reverse its sign. r²SCAN has no unique form for spins that can tilt. On 60 random magnets with small cells, in the DFT code but with smearing, older PAW data and coarser k-meshes, the spin–orbit part in its multicollinear form, which we trust less, differed from the projected form's by a median of 21%, and had the other sign for 6. In the projected form, second variation came within 10% of self-consistent runs for 56 of the 58 of those that had both."}, "notes": ["The anisotropy is for 0 K, and includes the dipolar energy. We haven't tested the orbital moments against measurements.", "The remaining notes are on the crystal's structure and ground state.", "r²SCAN puts the magnetic metals Cr, Fe and Co too low in energy beside many of their compounds, so one that has been made can seem unstable, most of all where that element is among its competing phases.", "r²SCAN can give a metal moments that are too large, or that the real one lacks, and can choose the wrong order.", "r²SCAN's large moments on Mn made several metals' volumes over 5% too large in our tests."], "caution": "The crystal's structure or ground state is in some doubt; see the notes after the results.", "values": {"anisotropy_constant_MJ_per_m3": 0.15, "anisotropy_energy_meV_per_magnetic_atom": 0.016, "easy_axis": "c", "hard_axis": "b", "direction_is_clear_of_the_k_point_error": true, "orbital_moments_μB": {"spins along c": {"Mn": 0.012, "Fe": 0.049}, "spins along a": {"Mn": 0.012, "Fe": 0.048}}}, "structure": {"cell": {"a": 3.826, "c": 3.589}, "sites": [["Mn", "2e", 0, 0.5, 0.5], ["Fe", "1a", 0, 0, 0], ["Ge", "1c", 0.5, 0.5, 0]], "relaxed_in": "r²SCAN", "starting_structure": "a calculated one from the Alexandria database"}, "ground_state": {"method": "r²SCAN", "program": "dft", "energy_above_hull_meV_per_atom": 28, "magnetic_order": "antiferromagnetic"}, "notes_on_the_results": {"notes": ["In the calculated order, spins are opposed in 1/4 of the Fe–Mn pairs at 2.62 Å and in half of the Mn–Mn pairs at 2.71 Å. The real crystal's pattern can be another.", "Spin–orbit coupling is added to the collinear state by second variation. In r²SCAN the spin moments within atomic spheres are Mn ±3.41 and ±3.28; Fe ±2.52; Ge ±0.08 μB. The magnetic atoms are taken to be those of Mn and Fe.", "The easiest direction is c. Spins along a cost 0.0164 meV per magnetic atom more, and along b, the hardest, 0.0528. The barrier between the first two is K = 0.150 MJ/m³, to within about 0.029 from the k-points and how they are summed. The order has less symmetry than the crystal, and this is for the domain whose spins are reversed by the shortest step along b and kept by that along a.", "In meV per magnetic atom, the energy along a less that along c is made of +0.0065 from spin–orbit coupling in second variation with smearing, +0.0055 from removing the smearing and +0.0044 from the dipolar fields between the atoms (without a sample's shape). Half the change in each element's spin–orbit energy is Mn +0.0119, Fe −0.0120, Ge +0.0066. That splits what two elements cause together equally between them, and would add up to the first part if second order were exact. The shares leave out what removing the smearing adds, so they are at best a rough guide to which element causes the anisotropy.", "Orbital moments are means over a site's atoms, projected on orthogonalised (Löwdin) atomic orbitals, in second variation, and positive where parallel to the atom's spin.", "The dipolar part is summed over the spin density of the run without spin–orbit coupling. It leaves out each atom's field on itself, taking an atom to be all the points that lie nearest to it. With touching spheres as the atoms, it would be +0.0043 meV per magnetic atom, in place of +0.0044.", "In its projected form, r²SCAN sees the spin density only along the direction that is being tested, so a tilt of the spins away from that direction has no exchange field.", "The finest k-mesh has 3,920 points. The directions' energies are summed on it by tetrahedra, which have no smearing but converge more slowly with the k-mesh. The density, the spin and orbital moments and the elements' shares have a Gaussian smearing of 0.1 eV. The PAW data and the cutoff, of 561 eV, are the defaults of the DFT code.", "The remaining notes are on the crystal's structure and ground state.", "In its magnetic order, a distortion strains the crystal by up to 1.4% and shifts atoms by up to 0.06 Å, which is averaged out in the structure that is given."]}, "run_times": {"this_property": ["r²SCAN single point (8 atoms, 490 k-points, spin-polarised): 33 s on 4 vCPUs (Intel Xeon).", "NumPy and SciPy, dipolar sum over the spin density: 4 s on 4 vCPUs (Intel Xeon).", "r²SCAN single point with force-theorem magnetic anisotropy, continued from the converged state (8 atoms, 490 k-points, 3,920-point k-mesh for the non-self-consistent bands, spin-polarised): 9.2 min on 4 vCPUs (Intel Xeon).", "Together these used 39 vCPU-minutes."]}}